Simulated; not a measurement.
{"formula": "TaN", "space_group": "P-6m2", "property": "core-level shift in X-ray photoemission", "of": {"line": "N 1s", "reference": "TiN, in space group 225"}, "method": {"name": "r²SCAN without spin–orbit coupling, with a core electron lifted to the Fermi level on one atom in a supercell of 54 atoms, and the valence electrons relaxed (ΔSCF). Our own script subtracts the reference crystal's result", "program": "VASP 6.6.1", "known_error": "In our tests on 43 lines of metals it missed the measured shifts by 0.3 eV on average, and Pd's and Pt's in intermetallics were about 0.6 too high."}, "notes": ["A positive shift is a higher binding energy than the reference's. The initial-state part is from the level's depth in the ground state, and the screening part is positive where the hole is screened less well than in the reference. Satellites, vibrations and surfaces are left out.", "The level's depth is from the crystal's own cell, and the screening part from two runs of the supercell with the same settings, with the hole and without. There the hole's atom is a species of its own, and the others may have softer PAW files.", "The reference was calculated at its measured structure.", "The remaining notes are on the crystal's structure and ground state.", "A real form can lie above another if it is made at high pressure or temperature. DFT can also misrank two forms, as r²SCAN puts rutile above anatase, and hcp Co above bcc."], "caution": "Some of these results are doubtful; see the notes after them.", "values": {"binding_energy_from_the_fermi_level_eV": 397.95, "binding_energy_shift_eV": 0.78, "initial_state_part_eV": 0.36, "screening_part_eV": 0.42, "counted_from": "the Fermi level", "reference_counted_from": "the Fermi level"}, "structure": {"cell": {"a": 2.936, "c": 2.885}, "sites": [["Ta", "1a", 0, 0, 0], ["N", "1d", "1/3", "2/3", 0.5]], "relaxed_in": "r²SCAN", "starting_structure": "a measured one from the Crystallography Open Database"}, "ground_state": {"method": "r²SCAN", "program": "our DFT code", "energy_above_hull_meV_per_atom": 22, "magnetic_order": "none"}, "notes_on_the_results": {"notes": ["The supercell has few carriers with which to screen the hole, and its Fermi level rises by 0.4 eV, so the energy may be too high by up to that much.", "The remaining notes are on the crystal's structure and ground state.", "The crystal lies 22 meV per atom above another structure of this formula, a measured one (COD 2106407) in space group P-62m."]}, "run_times": {"this_property": ["VASP, r²SCAN ground state with its core levels, 2 runs (2 atoms): 22 s (23×23×23 k-mesh) and 46 s (22×22×22 k-mesh) on 16 vCPUs.", "VASP, r²SCAN ΔSCF core-level binding energy from a ground state and a core-hole run, 2 runs (54 atoms, 4×4×4 k-mesh): 6.1 to 7.4 min each on 16 vCPUs (AMD EPYC).", "Together these used 3.9 vCPU-hours.", "Its runs, timed or not, include those on its reference."]}}